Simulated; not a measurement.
{"formula": "BaMn2Sn2", "space_group": "I4/mmm", "property": "Mössbauer parameters", "of": {"nucleus": "119Sn"}, "method": {"name": "r²SCAN", "program": "dft", "known_error": "In our tests its isomer shifts missed 27 measured ones by 0.12 mm/s on average, and its splittings were typically a quarter off, and too large for tin(II)."}, "notes": ["The parameters are for atoms at rest. Velocities are for the γ ray of 23.87 keV. The splitting has the sign of eQVzz, for the excited level's tabulated quadrupole moment Q of −132 mb (Stone, IAEA, INDC(NDS)-0833, 2021).", "The hyperfine field rests on the calculated magnetic order, leaves out its orbital and dipolar parts, and isn't given as a value. At Sb in Pd₂MnSb it was 15% too large (Phys. Rev. C 13, OSTI 7362589).", "The isomer shift is against CaSnO₃ or SnO₂, from the density at the nucleus by a straight line that is fitted to the measured shifts of 27 sites. How well it ranks similar crystals hasn't been tested.", "Spin–orbit coupling is left out, which can move the gradients at and beside Sn. In our tests it moved some heavy elements' by next to nothing, and Bi's in Bi₂Se₃ by over half.", "The gradients are those of the magnetic state, whose order, uneven filling of the orbitals or slight distortion can give a site a gradient or an asymmetry that the structure's symmetry forbids.", "The remaining notes are on the crystal's structure and ground state.", "r²SCAN can give a metal moments that are too large, or that the real one lacks, and can choose the wrong order.", "r²SCAN's large moments on Mn made several metals' volumes over 5% too large in our tests."], "structure": {"cell": {"a": 4.752, "c": 11.771}, "sites": [["Ba", "2a", 0, 0, 0], ["Mn", "4d", 0, 0.5, 0.25], ["Sn", "4e", 0, 0, 0.3735]], "relaxed_in": "r²SCAN", "starting_structure": "a calculated one from the Materials Project"}, "values": {"sites": {"Sn": {"isomer_shift_mm_per_s": 1.82, "quadrupole_splitting_mm_per_s": -1.64, "Vzz_1e21_V_per_m2": 19.8, "asymmetry": 0, "Vzz_axis": "along c (towards a neighbouring Sn)", "contact_hyperfine_field_T": null}}}, "ground_state": {"method": "r²SCAN", "program": "dft", "energy_above_hull_meV_per_atom": 0, "magnetic_order": "antiferromagnetic"}, "notes_on_the_results": {"notes": ["At Sn the calculation gives a contact hyperfine field of zero.", "By Löwdin's projections, Sn's valence shell holds 1.46 s and 3.41 p electrons, of which the p orbital along the axis of Vzz holds 0.95 electrons, and the two across it 1.23 each on average. These counts move charge from anions to cations, so they compare only between sites with like neighbours, and to about 0.03 electron. In our tests such counts followed large changes of a gradient, but not always those of about 10%. In a few test crystals an s electron was worth about +3.6 mm/s of shift, and a p electron −0.4."]}, "run_times": {"this_property": ["r²SCAN single point with electric field gradients, 2 runs (5 atoms, spin-polarised): 27 s (1,600 k-points) and 37 s (3,087 k-points) on 16 vCPUs (AMD EPYC).", "r²SCAN single point (5 atoms, 864 k-points, spin-polarised): 57 s on 4 vCPUs (AMD EPYC).", "Together these used 21 vCPU-minutes."]}}